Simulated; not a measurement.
{"formula": "C", "space_group": "P6_3/mmc", "property": "one free layer's structure and bands, and the energy to peel it off the crystal", "method": {"name": "r²SCAN+rVV10", "program": "dft", "known_error": "In our tests its exfoliation energies lay within the wide scatter of measurements for three crystals and 35% under the one measurement for a fourth, and of gapless layers only graphene has been compared, whose work function it put 0.3 eV too low."}, "notes": ["The layer's values leave out spin–orbit coupling.", "The shortest contact between the crystal's layers is C–C.", "The layer was relaxed with about 14 Å of vacuum between its images, keeping its symmetry, and wasn't tested for distortions or unstable vibrations. Its cell is converged to about 0.3% by its stress, with any steps made between relaxations in fixed cells.", "The space group and the ground state are the bulk crystal's, as are the sizes of the errors in the later notes, though their warnings about the method hold for the layer too.", "The remaining notes are on the crystal's structure and ground state.", "A crystal with this formula and space group has been made, but this one began from another, predicted structure, and needn't have the same arrangement of atoms."], "caution": "Some of these results are doubtful; see the notes after them.", "values": {"exfoliation_energy_meV_per_Å2": 21.0, "exfoliation_energy_meV_per_atom": 55, "exfoliation_energy_from_a_better_stacking_meV_per_Å2": 22.4, "layer_band_gap_eV": 0.0, "layer_work_function_eV": 4.26, "layer_magnetic_order": "none", "layer_thickness_between_outermost_nuclei_Å": 0.0, "layer_strain_when_freed_percent": 0.0, "layer_spacing_in_the_crystal_Å": 3.41, "shortest_contact_between_layers_Å": 3.34}, "structure": {"free_layer": {"layer_group_in_its_standard_setting": "p6/mmm", "cell": {"a": 2.455, "b": 2.455, "gamma": 120.0}, "columns": ["element", "x", "y", "height_Å"], "atoms": [["C", 0.3333, 0.6667, 0.0], ["C", 0.6667, 0.3333, 0.0]], "relaxed_in": "r²SCAN+rVV10"}, "bulk_crystal": {"cell": {"a": 2.455, "c": 20.453}, "sites": [["C", "2b", 0, 0, 0.25], ["C", "2c", "1/3", "2/3", 0.25], ["C", "4f", "1/3", "2/3", 0.0867], ["C", "4f", "1/3", "2/3", 0.5867]], "relaxed_in": "r²SCAN+rVV10", "starting_structure": "a calculated one from the Alexandria database"}}, "ground_state": {"method": "r²SCAN+rVV10", "program": "dft", "energy_above_hull_meV_per_atom": 4, "magnetic_order": "none"}, "notes_on_the_results": {"notes": ["By an estimate from runs of rigid layers, the crystal would gain 1.5 meV/Å² by sliding its layers to another stacking.", "The layer's bands touch or nearly do, so in this method any gap is under 0.05 eV.", "The remaining notes are on the crystal's structure and ground state.", "The crystal's relaxation moved far from the starting structure.", "The ground state's bands, in r²SCAN+rVV10, touch or overlap only slightly, and that functional can close a real gap.", "r²SCAN+rVV10 puts another form of this element lower, and its energy above the hull is measured from that."]}, "run_times": {"this_property": ["r²SCAN+rVV10 single point, 14 runs (12 atoms, 1,936 k-points): 7 to 38 s each on 16 vCPUs (AMD EPYC), summing to 5.0 min.", "r²SCAN+rVV10 single point, 3 runs (2 atoms, cell with vacuum): from 4 s (484 k-points) to 5 s (169 k-points) on 4 vCPUs (AMD EPYC), summing to 14 s.", "r²SCAN+rVV10 relaxation in a fixed cell, 4 runs (2 atoms, 484 k-points, cell with vacuum, 2 steps): 5 to 6 s each on 4 vCPUs (AMD EPYC), summing to 22 s.", "r²SCAN+rVV10 single point with band energies, 3 runs (2 atoms, 169 k-points, cell with vacuum): from 5 s (bands at 91 k-points) to 8 s (bands at 828 k-points) on 4 vCPUs (AMD EPYC), summing to 18 s.", "Together these used 84 vCPU-minutes."]}}